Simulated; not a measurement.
{"property": "core-level binding energies and their shifts (XPS)", "surface": "Ru(0001), with a quarter layer of O in hcp hollows (2×2)", "species": "C2H2 (acetylene), adsorbed whole. 2 of its C are each bonded to 2 Ru of the surface.", "structure_from": "r²SCAN+rVV10 in our DFT code relaxed it, after a search with a learned potential. It's the lowest structure found in which the adsorbate stays whole, and its reactions, which may lead lower, weren't searched for. In that functional it lies at -2.81 eV from the clean slab and the free adsorbate.", "series": ["Core levels after adsorption of the C2 hydrocarbons on Ru(0001), with a quarter layer of O in hcp hollows (2×2), changing the order of the C–C bond", "Core levels after adsorption of C2H2 on the metals, nitrides and oxides that meet in selective deposition, changing the surface", "Core levels after adsorption of C2H2 on Ru(0001), changing how the surface is ended"], "slab": "The slab was cut from the bulk crystal, with 4 atomic layers. The lowest 2 are held at the bulk's places. Here its cell has 64 Ru, 4 O, 2 C and 2 H in all, on 1.01 nm², which makes 0.99 of the added species per nm².", "definition": "A binding energy is the energy that takes one electron out of that atom's core shell, with the other electrons relaxed and the nuclei held, as in the main line of an X-ray photoelectron spectrum (XPS). It counts from the Fermi level. For a shift from a gas, the clean face's work function is added. A shift is this line less the other, so that a positive one is a higher binding energy. Its initial-state part is the change in the depth of the shell's Kohn–Sham level without a hole, and its final-state part is the rest, which is negative where the hole is better screened. Satellites, multiplets and vibrations are left out.", "method": "Plane-wave PAW DFT in VASP 6.6.1, in r²SCAN, RPBE and PBEsol, all on that one structure, with a cutoff of 450 eV, real-space projectors, Gaussian smearing of 0.15 eV, a shifted 3×3 mesh, and the Coulomb kernel cut off across the vacuum. The PAW files are Ru, O, C and H. Each energy is the difference of two self-consistent total energies, with and without the hole (ΔSCF). The hole is spherical and has no spin, and the rest of the core is frozen. The runs have no spin. The electron goes to the Fermi level. Our own classical correction, for a charge and its mirror image with the calculated dipole, takes out the repulsion of the hole's periodic images. Charges are Bader's, from critic2, and count the hole's own. They're only a rough guide to a shift, since a hole makes its atom's basin swell, and the border between two atoms of one element moves easily. So a species' gain of Bader electrons overstates what the hole draws from the slab, most of all where its atom is bonded to the surface. A bond here is a distance within about 0.4 Å of the sum of two covalent radii.", "scale": "The calculation gives only differences, so each functional is made to match one measured line of each element, which no shift depends on: C 1s at 290.84 eV in CH4 gas (as given by Wang and Chong, 2025); Ru 3d5/2 at 280 eV from the Fermi level in ruthenium (as given by the X-Ray Data Booklet).", "known_errors": "Our lab check was on faces of metals, clean and with atoms or small molecules. r²SCAN missed 19 measured shifts of the substrate's own top atoms by 0.07 eV on average, or 20% of their mean size (RPBE by 0.06 eV and PBEsol by 0.06 eV), and by 0.1 at most, and had the right sign in 15 of the 15 of 0.2 eV or more. It missed 34 binding energies by 0.20 eV on average, or 0.05% (RPBE by 0.26 eV and PBEsol by 0.27 eV), and by 0.7 at most. In a change of those from one species or surface to another it missed by 0.29 eV, or 23% of the changes' mean size. That met our own marks. On the molecules by which we chose the PAW files, r²SCAN's shifts differed on average from those of all-electron PySCF, whose whole core relaxes, by 0.05 eV for C (1%; 10 molecules; 0.03 eV in the final-state part alone) and 0.34 eV for Ru (5%; 3 molecules; 0.07 eV in the final-state part alone). In tests on Al, Cu or Ru, a line moved by 0.02 eV on average and 0.07 at most with the holes twice as far apart, at the same coverage (6 holes, in PBEsol); by 0.01 eV on average and 0.02 at most with a finer k-mesh (6 holes, in PBEsol); by 0.04 eV on average and 0.14 at most with a cutoff of 600 eV and exact projectors (6 holes, in r²SCAN). At the top of a tall species the holes' distance moved one by 0.11 eV. No thicker slab of a metal was tested. No shift of a surface species from a free molecule was checked against measurements, and such a one also has the error of the face's vacuum level. The lines are for this coverage, and include the field of the species in the other cells. In three PBEsol tests outside metals, a quarter of the coverage moved a line by 0.14 to 0.37 eV, or 14 to 27% of the species' change to the vacuum level. A line also depends on its structure: bonds 0.02 Å shorter moved one molecule's Hf 4f by 0.22 eV.", "substrate": {"about": "Its own lines are of a hole in a supercell of 96 atoms of the bulk crystal, at the slab's calculated lattice. The scales' crystals have lattices of their own, so even a pure metal's line can differ a little from the one that sets its scale.", "binding_energy_eV": {"Ru 3d5/2": {"r²SCAN": 279.99, "RPBE": 280.0, "PBEsol": 279.99}}, "clean_face's_work_function_eV": {"r²SCAN": 5.21, "RPBE": 5.02, "PBEsol": 5.3}, "work_function_with_the_species_in_r²SCAN_eV": 4.91}, "lines": [{"line": "C 1s", "atom": "C1", "which_is": "C in C2H2, bonded to H and C, and to 2 Ru of the surface", "atoms_like_it_with_itself": 2, "bond_lengths_ang": {"H": [1.09], "C": [1.39], "surface Ru": [2.04, 2.16]}, "height_over_the_clean_face's_outermost_heavy_atom_ang": 0.6, "binding_energy_eV": {"r²SCAN": 283.39, "RPBE": 283.46, "PBEsol": 283.6}, "shifts": [{"from": "free C2H2's C bonded to H and C", "eV": {"r²SCAN": -2.76, "RPBE": -2.81, "PBEsol": -2.56}, "initial-state_part_in_r²SCAN_eV": 1.59, "final-state_part_in_r²SCAN_eV": -4.35}], "in_r²SCAN": {"bader_charge_without_and_with_the_hole_e": [-0.27, -1.16], "species'_gain_of_bader_electrons_with_the_hole": 1.0, "correction_for_the_hole's_images_already_included_eV": 0.0}}, {"line": "Ru 3d5/2", "atom": "Ru2", "which_is": "surface Ru bonded to O and 9 Ru, and to 2 C of the species", "atoms_like_it_with_itself": 1, "bond_lengths_ang": {"O": [2.04], "Ru": "2.61 to 2.82", "species C": [2.16, 2.16]}, "height_over_the_clean_face's_outermost_heavy_atom_ang": -1.1, "binding_energy_eV": {"r²SCAN": 280.3, "RPBE": 280.29, "PBEsol": 280.28}, "shifts": [{"from": "the substrate's own line", "eV": {"r²SCAN": 0.31, "RPBE": 0.3, "PBEsol": 0.29}, "initial-state_part_in_r²SCAN_eV": 0.26, "final-state_part_in_r²SCAN_eV": 0.05}], "in_r²SCAN": {"bader_charge_without_and_with_the_hole_e": [0.36, 0.02], "correction_for_the_hole's_images_already_included_eV": 0.0}}, {"line": "Ru 3d5/2", "atom": "Ru3", "which_is": "surface Ru bonded to O and 9 Ru, and to C of the species", "atoms_like_it_with_itself": 2, "bond_lengths_ang": {"O": [2.04], "Ru": "2.61 to 2.82", "species C": [2.04]}, "height_over_the_clean_face's_outermost_heavy_atom_ang": -1.1, "binding_energy_eV": {"r²SCAN": 280.12, "RPBE": 280.12, "PBEsol": 280.1}, "shifts": [{"from": "the substrate's own line", "eV": {"r²SCAN": 0.12, "RPBE": 0.12, "PBEsol": 0.11}, "initial-state_part_in_r²SCAN_eV": 0.12, "final-state_part_in_r²SCAN_eV": 0.0}], "in_r²SCAN": {"bader_charge_without_and_with_the_hole_e": [0.34, 0.0], "correction_for_the_hole's_images_already_included_eV": 0.0}}], "agreement_of_the_functionals": {"shifts_whose_sign_they_agree_on": 3, "shifts_whose_sign_they_disagree_on": 0, "their_mean_span": "0.09 eV, or 9% of the shifts' mean size"}, "clean_face's_top_atoms'_binding_energies_in_r²SCAN_eV": ["Ru bonded to O and 9 Ru, 1.1 Å deep: 280.10", "Ru bonded to 9 Ru, 1.2 Å deep: 279.49", "Ru bonded to 12 Ru, 3.2 Å deep: 280.20"], "structure": {"about": "In Å, with z along the outward normal. The atoms with lines are numbered, and the rest of the species and the slab's nearest atoms follow.", "cell_ang": [[10.788, 0.0, 0.0], [-5.394, 9.343, 0.0], [0.0, 0.0, 19.0]], "atoms": ["C1 0.00 0.00 0.00", "Ru2 -1.42 0.02 -1.63", "Ru3 1.19 0.03 -1.65", "C -0.69 -1.20 0.00", "H -1.27 -1.61 0.83", "H 0.06 0.71 0.82", "Ru -0.12 -2.25 -1.65", "O -2.91 0.88 -0.54", "O 2.68 0.86 -0.54", "Ru -0.09 0.78 -3.80", "Ru 1.22 -1.50 -3.80", "Ru -1.42 -1.51 -3.80", "Ru -0.11 2.39 -1.80", "Ru 2.59 -2.29 -1.80", "Ru -2.82 -2.30 -1.80", "Ru -2.81 0.82 -3.86", "Ru 2.61 0.82 -3.87", "Ru 2.59 2.46 -1.71", "Ru -2.81 2.47 -1.71", "Ru 4.01 0.00 -1.71", "Ru -4.24 0.00 -1.71", "O -0.10 -3.96 -0.54"]}, "run_times": ["the ground state of a slab in VASP, in PBEsol and then RPBE and then r²SCAN (72 atoms): 1,405 s on 16 vCPUs (AMD EPYC).", "a core hole of a slab in VASP, in PBEsol and then RPBE and then r²SCAN, 3 runs (72 atoms): 954 to 1,389 s each on 16 vCPUs (AMD EPYC, Intel Xeon)."]}